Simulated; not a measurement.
{"formula": "CsCdF3", "space_group": "Pm-3m", "property": "phonon spectrum", "method": {"name": "harmonic phonons by finite displacements in r²SCAN", "program": "The DFT code for the forces and phonopy 4.13 for the interpolation, with our own scripts for the force constants and sums", "known_error": "In our tests of r²SCAN on insulators without moments, the highest optical frequency at Γ, without any longitudinal shift, was typically 1.3% from the measured one (91 crystals) and the entropy at 298 K 1.2% (62), with nine in ten within about 6 and 4%, but one soft polar mode was 30% too low."}, "notes": ["The force constants are from frozen waves at 14 distinct wavevectors, on a superlattice that is at least 25 Å across.", "The LO–TO splitting is from Born charges and ε∞ found by perturbation theory with r²SCAN.", "The optical frequencies at Γ are without the shift of the longitudinal modes.", "The sums over the modes are given whether or not the crystal survives to each temperature, and leave out anharmonicity and thermal expansion.", "An instability between the calculated wavevectors could be missed, as could a weak one to a uniform strain.", "The Debye temperature is that of a Debye spectrum with the same mean frequency, and can lie far from the usual one, which rests on the sound waves.", "The dispersion's lines are in the reciprocal axes of the conventional cell, and run from Γ up to the wave that doubles the primitive cell. A point with * is interpolated, which is least sure for the lowest branches, and can make a real mode imaginary. At ζ = 0 the longitudinal modes have their shift for that direction.", "The remaining notes are on the crystal's structure and ground state.", "The gap of a halide in r²SCAN is typically 25 to 35% too narrow, by our tests."], "structure": {"cell": {"a": 4.476}, "sites": [["Cs", "1a", 0, 0, 0], ["Cd", "1b", 0.5, 0.5, 0.5], ["F", "3c", 0, 0.5, 0.5]], "relaxed_in": "r²SCAN", "starting_structure": "a calculated one from the Materials Project"}, "values": {"has_imaginary_modes": false, "highest_frequency_cm-1": 470, "optical_frequencies_at_gamma_cm-1": [84, 84, 84, 130, 130, 130, 149, 149, 149, 375, 375, 375], "highest_longitudinal_frequency_at_gamma_cm-1": 429, "frequencies_at_zone_boundary_cm-1": {"X": [61, 61, 68, 68, 86, 142, 142, 142, 148, 148, 149, 242, 374, 374, 399], "M": [62, 70, 70, 81, 99, 141, 141, 148, 148, 182, 182, 216, 278, 372, 444], "R": [73, 73, 73, 93, 93, 93, 171, 171, 171, 180, 180, 180, 278, 278, 470]}, "dispersion_cm-1": {"(ζ, 0, 0)": {"ζ = 0": [0, 0, 0, 84, 84, 87, 130, 130, 130, 149, 149, 226, 375, 375, 429], "ζ = 1/8*": [19, 19, 40, 83, 83, 97, 132, 132, 132, 149, 149, 227, 375, 375, 425], "ζ = 1/4": [36, 36, 66, 80, 80, 121, 135, 135, 136, 149, 149, 231, 374, 374, 416], "ζ = 3/8*": [51, 51, 74, 74, 81, 139, 139, 140, 142, 148, 148, 238, 374, 374, 405], "ζ = 1/2": [61, 61, 68, 68, 86, 142, 142, 142, 148, 148, 149, 242, 374, 374, 399]}, "(ζ, ζ, 0)": {"ζ = 0": [0, 0, 0, 84, 84, 87, 130, 130, 130, 149, 149, 226, 375, 375, 429], "ζ = 1/8*": [26, 32, 52, 82, 93, 94, 128, 133, 137, 149, 150, 227, 364, 374, 430], "ζ = 1/4": [49, 53, 74, 79, 113, 119, 123, 139, 149, 151, 159, 227, 335, 374, 435], "ζ = 3/8*": [61, 65, 72, 78, 106, 134, 139, 145, 148, 169, 174, 222, 298, 373, 441], "ζ = 1/2": [62, 70, 70, 81, 99, 141, 141, 148, 148, 182, 182, 216, 278, 372, 444]}, "(ζ, ζ, ζ)": {"ζ = 0": [0, 0, 0, 84, 84, 87, 130, 130, 130, 149, 149, 226, 375, 375, 429], "ζ = 1/8": [36, 36, 60, 91, 93, 93, 126, 137, 137, 151, 151, 227, 364, 364, 435], "ζ = 1/4": [60, 60, 71, 110, 110, 114, 128, 143, 143, 164, 164, 218, 334, 334, 452], "ζ = 3/8": [71, 71, 71, 100, 104, 104, 159, 159, 160, 176, 176, 195, 297, 297, 465], "ζ = 1/2": [73, 73, 73, 93, 93, 93, 171, 171, 171, 180, 180, 180, 278, 278, 470]}}, "density_of_states": {"bin_width_cm-1": 25, "percent_of_modes": [0, 2, 18, 7, 12, 17, 15, 3, 3, 3, 0, 2, 3, 3, 6, 0, 1, 4, 2]}, "mean_frequency_cm-1": 173, "mean_frequency_by_element_cm-1": {"Cs": 70, "Cd": 142, "F": 218}, "debye_temperature_of_the_mean_frequency_K": 332, "widest_gap_cm-1": 35, "branch_groups": [{"branches": 12, "range_cm-1": [0, 243], "kinetic_energy_percent": {"F": 51, "Cs": 25, "Cd": 24}}, {"branches": 2, "range_cm-1": [278, 375], "kinetic_energy_percent": {"F": 93}}, {"branches": 1, "range_cm-1": [399, 470], "kinetic_energy_percent": {"F": 96}}], "zero_point_energy_meV_per_atom": 32.2, "vibrational_free_energy_meV_per_atom": {"50 K": 31, "100 K": 27, "200 K": 6, "298 K": -25, "600 K": -164, "1000 K": -407}, "vibrational_entropy_J_per_K_mol_atoms": {"50 K": 4.5, "100 K": 13.1, "200 K": 26.2, "298 K": 35.1, "600 K": 51.9, "1000 K": 64.4}, "isochoric_heat_capacity_J_per_K_mol_atoms": {"50 K": 8.6, "100 K": 16.0, "200 K": 21.4, "298 K": 23.1, "600 K": 24.5, "1000 K": 24.8}, "isochoric_specific_heat_at_298_K_J_per_g_K": 0.382, "mean_on_site_force_constant_N_per_m": {"Cs": 42, "Cd": 167, "F": 68}, "rms_displacement_along_one_axis_at_298_K_Å": {"Cs": 0.117, "Cd": 0.084, "F": 0.133}, "rms_displacement_along_one_axis_at_0_K_Å": {"Cs": 0.044, "Cd": 0.037, "F": 0.073}}, "measured": ["Measured: Debye temperature 284.2 K (perovskite (cubic), 298 K, from elastic constants, from room-temperature elastic constants, Hill average)."], "ground_state": {"method": "r²SCAN", "program": "dft", "energy_above_hull_meV_per_atom": 0, "magnetic_order": "none"}, "notes_on_the_results": {"notes": ["The zone's boundary is listed only where a wave doubles the cell. The softest mode there has 98% of its kinetic energy on Cs, and moves the atoms mostly across the wavevector. Cs moves furthest."]}, "run_times": {"this_property": ["r²SCAN single point, 25 runs: from 6 s (5 atoms, 128 k-points) to 30 s (20 atoms, 32 k-points) on 4 vCPUs (AMD EPYC), summing to 9.4 min.", "r²SCAN single point, 14 runs (40 atoms, 16 k-points): 15 to 20 s each on 16 vCPUs (AMD EPYC), summing to 4.0 min.", "r²SCAN DFPT permittivity and Born charges with their ground state (5 atoms, 5×5×5 k-mesh, further k-points of its own for the field's response): 12 s on 4 vCPUs (AMD EPYC).", "phonopy, phonon spectrum and thermal properties from given force constants (5 atoms): 2 s on 4 vCPUs (AMD EPYC).", "phonopy, phonon density of states from given force constants (5 atoms): 6 s on 4 vCPUs (AMD EPYC).", "phonopy, phonon dispersion from given force constants (5 atoms): 2 s on 4 vCPUs (AMD EPYC).", "Together these used 1.7 vCPU-hours."]}}